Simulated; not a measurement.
{"formula": "KCdGeP2", "space_group": "P-1", "property": "relaxed structure and formation energy", "method": {"name": "r²SCAN+rVV10", "program": "dft"}, "notes": ["A learned potential took the relaxation's first steps, and DFT finished it. No distortion of lower symmetry was looked for, except any that an order of spins or orbitals brings, so the crystal may be unstable against one.", "The hull is built from a list of measured and predicted phases of these elements, in the same method. Most of those were relaxed by a learned potential and then loosely by DFT, which in a few left the potential's cell as it was.", "A label such as K1 counts that element's sites, in the structure's order.", "Our list of phases has no other structure of this formula, so none was compared.", "The gap in r²SCAN+rVV10 is typically 20 to 30% too narrow, by our tests."], "values": {"formation_energy_eV_per_atom": -0.352, "energy_above_hull_meV_per_atom": 0, "cohesive_energy_eV_per_atom": 3.03, "band_gap_eV": 1.24, "gap_is_direct": false, "least_direct_gap_eV": 1.4, "density_g_per_cm3": 3.9, "volume_Å3_per_atom": 24.34, "magnetic_order": "none", "dimensions_of_bonding": 3, "is_polar": false, "nearest_neighbours_Å": {"Ge–P": 2.34, "Cd–P": 2.55, "K–P": 3.23}, "neighbours": {"K1": "7 P at 3.23 to 3.89 Å, 1 K at 3.61 Å, 1 Ge at 3.79 Å and 1 Cd at 3.83 Å", "K2": "7 P at 3.25 to 3.70 Å and 1 K at 3.61 Å", "Cd1": "3 P (1 at 2.55, 1 at 2.61 and 1 at 2.63 Å), 1 Cd at 3.05 Å and 2 Ge at 3.26 and 3.33 Å", "Cd2": "4 P at 2.56 to 2.83 Å, 1 Ge at 3.03 Å and 2 Cd at 3.05 and 3.06 Å [CdP₄, with angles of 92 to 133°]", "Ge1": "3 P (1 at 2.34 and 2 at 2.36 Å) and 1 Ge at 2.42 Å [GeP₃, with angles of 113 and 118°]", "Ge2": "3 P (1 at 2.35, 1 at 2.36 and 1 at 2.39 Å), 1 Ge at 2.44 Å and 2 Cd at 3.03 and 3.26 Å", "P1 and P3": "2 Ge at 2.34 to 2.39 Å, 1 Cd at 2.61 to 2.66 Å and 3 K at 3.23 to 3.42 Å", "P2": "1 Ge at 2.36 Å, 2 Cd at 2.55 and 2.56 Å and 4 K at 3.29 to 3.70 Å", "P4": "1 Ge at 2.35 Å, 3 Cd (2 at 2.63 and 1 at 2.83 Å) and 4 K at 3.36 to 3.89 Å"}, "shortest_distances_of_other_pairs_Å": {"K–Cd": 3.72, "K–Ge": 3.75}, "lowest_mixture_of_other_formulas": [{"formula": "K2Ge3P3", "space_group": "Pnnm", "share_of_atoms": 0.521, "formation_energy_eV_per_atom": -0.385, "structure_is_by_analogy": true}, {"formula": "KCd4P3", "space_group": "R-3m", "share_of_atoms": 0.391, "formation_energy_eV_per_atom": -0.289, "structure_is_from": "the Materials Project"}, {"formula": "K3P7", "space_group": "P4_1", "share_of_atoms": 0.07, "formation_energy_eV_per_atom": -0.492, "structure_is_by_analogy": true}, {"formula": "CdGeP2", "space_group": "I-42d", "share_of_atoms": 0.019, "formation_energy_eV_per_atom": -0.157, "structure_is_from": "the Materials Project"}], "energy_above_that_mixture_meV_per_atom": -2}, "structure": {"cell": {"a": 7.841, "b": 8.247, "c": 8.462, "alpha": 70.23, "beta": 75.37, "gamma": 73.73}, "sites": [["K", "2i", 0.0426, 0.2372, 0.181], ["K", "2i", 0.0545, 0.196, 0.6963], ["Cd", "2i", 0.4678, 0.8215, 0.6665], ["Cd", "2i", 0.4924, 0.9006, 0.1896], ["Ge", "2i", 0.338, 0.55, 0.5272], ["Ge", "2i", 0.4542, 0.5878, 0.1005], ["P", "2i", 0.258, 0.4455, 0.3338], ["P", "2i", 0.258, 0.8607, 0.4642], ["P", "2i", 0.2789, 0.4041, 0.8183], ["P", "2i", 0.3008, 0.8696, 0.9633]], "relaxed_in": "r²SCAN+rVV10", "before_relaxation": {"source": "a guess, made by putting other elements into another crystal's structure, and relaxing or resizing it with learned potentials", "space_group": "P-1", "cell": {"a": 7.97, "b": 8.334, "c": 8.491, "alpha": 69.83, "beta": 75.42, "gamma": 73.64}, "sites": [["K", "2i", 0.0408, 0.2411, 0.1865], ["K", "2i", 0.049, 0.1998, 0.7017], ["Cd", "2i", 0.4664, 0.822, 0.6673], ["Cd", "2i", 0.4928, 0.8984, 0.1881], ["Ge", "2i", 0.3412, 0.548, 0.5278], ["Ge", "2i", 0.4534, 0.5866, 0.1006], ["P", "2i", 0.2621, 0.443, 0.3363], ["P", "2i", 0.263, 0.8562, 0.4632], ["P", "2i", 0.2827, 0.403, 0.8191], ["P", "2i", 0.3049, 0.8684, 0.963]]}}, "notes_on_the_results": {"notes": ["Through its 3 P, Cd1 shares corners with 3 Cd (Cd–P–Cd 71 to 121°) and 4 Ge. Through its 4 P, Cd2 shares edges with 1 Cd and 1 Ge, and corners with 3 Cd (Cd–P–Cd 71 to 121°) and 3 Ge. Through its 3 P, Ge1 shares corners with 4 Cd and 2 Ge (Ge–P–Ge 93 to 100°). Through its 3 P, Ge2 shares an edge with 1 Cd, and corners with 3 Cd and 2 Ge (Ge–P–Ge 93 to 100°). That count leaves out K.", "The formation energy is relative to bcc K, hcp Cd, diamond Ge and black P (measured enthalpies usually start from red P or else from white P, which lies higher).", "The relaxed crystal is itself among the listed phases, one built by analogy with a form of KCdGeAs₂.", "No moments survive from a start with parallel spins.", "The band gap is indirect, from the zone-boundary point k = (0, 0.5, 0) to Γ. The least direct gap lies at Γ. Here k is in the reciprocal axes of the conventional cell."], "on_the_method": {"known_error": "On compounds with a large volume per atom in our tests, it missed measured formation enthalpies by 0.06 eV per atom and volumes by 1.7% on average. Its competing phases and elements may have used any of our builds. Put on one zero, their energies agreed within 0.13 meV per atom in nine of ten, but about one magnetic run in fifty ended in another state."}}, "run_times": {"relaxation_and_ground_state": ["The learned potential PET-MAD, first guess at the structure, which DFT may not use (20 atoms): 11 s on 4 vCPUs (AMD EPYC).", "r²SCAN+rVV10 single point, 2 runs (20 atoms): 10 s (80 k-points) and 17 s (3×3×3 k-mesh, spin-polarised) on 16 vCPUs.", "r²SCAN+rVV10 relaxation (20 atoms, 3×3×3 k-mesh, 6 steps): 23 s on 16 vCPUs (Intel Xeon).", "r²SCAN+rVV10 single point with band energies, 2 runs (20 atoms, 3×3×3 k-mesh): 9 s (bands at 51 k-points) and 25 s (bands at 105 k-points) on 16 vCPUs.", "Together these used 23 vCPU-minutes."]}}